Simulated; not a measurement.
{"defect": "interstitial O", "place": "2.4 Å into the amorphous Al₂O₃ from interface 1, amorphous InGa₃Zn₂O₈ under amorphous Al₂O₃", "stack": "amorphous Al₂O₃ on amorphous InGa₃Zn₂O₈", "series": ["interstitial O in a stack of amorphous Al₂O₃ on amorphous InGa₃Zn₂O₈, by its depth at interface 1, amorphous InGa₃Zn₂O₈ under amorphous Al₂O₃"], "model": "The clean cell has 270 atoms and is 11.0 × 11.0 Å in the plane. It repeats 14 Å of amorphous InGa₃Zn₂O₈ and 11 Å of amorphous Al₂O₃, with no vacuum. The periodic stack has 14 Å of amorphous InGa₃Zn₂O₈ and 11 Å of amorphous Al₂O₃, with two abrupt interfaces and no hydrogen. Both glasses were melted and quenched together, with walls to keep their cations from mixing, on the learned potential NEP89, and then annealed on the learned potential PET-MAD, while a restraint kept the layers from polarising along the normal. This one was chosen from 8 that r²SCAN relaxed, by their energies, gaps, built-in fields and odd coordinations. It was quenched as InGaZnO₄, and Ga then replaced half of the In, evenly in depth and on the sites with fewer neighbours. r²SCAN aged it by keeping whichever of 1022 local disturbances lowered it, and relaxed its atoms and its period at a fixed area. The glass rearranged on that replacement, with atoms moving by up to 2.2 Å, so a site may have other neighbours than in the InGaZnO₄ stack. It is one model of many possible local structures.", "method": "Plane-wave PAW DFT in our DFT code, with waves that fade out about a cutoff of 510 eV and end at 561, the one k-point (¼, ¼, ¼) and 0.01 eV of Gaussian smearing. The meta-GGA r²SCAN and the screened hybrid HSE06 each relaxed all the atoms, at a fixed lattice. The learned potential PET-MAD, which knows no charge, relaxed 78 starts near this site and proposed 30 forms. Rough neutral single points, and then the relaxed states' orbitals, suggested which charges could be stable with the Fermi level between about 0.1 and 4.5 eV on HSE06's scale below. No charge past ±4 was tried, nor past ±2 in a cell that differs from the clean one only by an O atom or an added H. r²SCAN relaxed the likeliest forms, and some that were built by rule, with the charge +2, +1, 0, −1 or −2. In each charge that it held, it also relaxed any new form among the lowest two that another learned potential found from those forms and 32 or more distortions. That search had two rounds, whose starts and forms are counted together, repeats included. The second had more and other distortions, and handed up to twice as many forms to r²SCAN. HSE06 relaxed the lowest of them and further starts, with the charge +1, 0, −1 or −2. Each charge's lowest state was then solved again, in every functional, with a free spin and a search for lower electronic states. A charge counts only if it stays at the defect. Its periodic images are removed by this study's own solution of Komsa and Pasquarello's model, with a Gaussian charge and a fitted dipole between layers of calculated permittivity, lined up at the far atoms. As a check, HSE06 relaxed each state again in a cell of twice the area, without that search. A layer's band edges are calculated apart, in the same functional on a k-mesh, and lined up by the potential at its inner atoms. They are the bulk material's, and lack a thin layer's confinement, though a monolayer's are those of the lone sheet. A crystal's have r²SCAN's shift from spin–orbit coupling, which nothing else has, and a glass's lie in the tails of its bands. No energy has vibrations or temperature.", "known_errors": "Against 10 measured levels of dangling bonds at Si and SiC under SiO₂, HSE06 was 0.58 eV off on average (28% of the gap). That failed our check, as it did no better between like cases than predicting no change. On Si its +1/0 levels were on average 0.31 eV too low (28%), and its 0/−1 levels 0.13 eV too high (12%). On SiC those of a C adatom over a second-layer C, which may not be the measured centre, were 2.01 eV too high (62%). Against 46 measured levels of main-group defects in bulk crystals, placed in the middle of such stacks' channels, HSE06 gave a value for 43, and was 0.13 eV off on average (7% of the gap). That missed our marks, but beat predicting no change between like cases. Against 24 measured levels of transition metals placed likewise, HSE06 was 0.18 eV off on average (13% of the gap). That passed our check. Against 9 measured levels in insulators, which are less surely assigned, HSE06 gave a value for 7, and was 0.54 eV off on average (8% of the insulator's calculated gap), mostly too low. That missed our marks, but beat predicting no change between like cases. Against 36 measured valence offsets at insulators, HSE06 was 0.73 eV off on average (36% of their size), mostly too low. That missed our marks, but beat predicting no change between like cases. HSE06's isotropic hyperfine couplings were a median of 22% from 9 measured ones. That missed our marks, but beat predicting no change between like cases. A 4×4 k-mesh moved r²SCAN's formation energies of seven defects by up to 0.03 eV (about 1%) in a stack on Si that is 12 Å wide, and a Si vacancy's by 0.18 eV (about 5%) in one of 11 Å. The search for forms had one round unless the method says two, and it can miss a lower one, above all in a glass. After one round, a harder search put some charge over 0.1 eV lower in r²SCAN in 18 of 70 random defects, by 0.55 eV on average (19% of those formation energies) and up to 1.3. After two, a third round did so in 8 of 50 others, by 0.47 eV on average (23% of those formation energies) and up to 1.0. A state with fewer than two unpaired electrons had our DFT code's light search for lower electronic states, and its standard one lowered none of 180 such states. In 139 defects, VASP's r²SCAN levels on the same structures differed by 0.02 eV on average (0.8% of the first layer's HSE06 gap).", "notes": ["The defect may have further levels in its own layer's wider gap, since a charge whose orbital lies in the bands of amorphous InGa₃Zn₂O₈ can't be kept on it here.", "In HSE06 the valence band of amorphous Al₂O₃ reaches into the gap of amorphous InGa₃Zn₂O₈, to 0.30 eV, so a level or a Fermi level under that lies in that band."], "conventions": "Edges, levels and orbitals count from each functional's own valence edge of amorphous InGa₃Zn₂O₈, where that layer comes nearest to the defect. A formation energy has the Fermi level there, and exchanges atoms with O₂ molecules. Atoms keep their numbers in the clean stack. The near atoms' places count from the defect's centre, with z across the layers. Each is at its periodic image nearest that, so a bond may cross the cell's edge. An IAO charge is an atom's charge in our DFT code's intrinsic atomic orbitals. A distortion includes any shift of whole layers against each other, which so small a cell can exaggerate.", "band_edges_eV": {"HSE06": {"amorphous InGa₃Zn₂O₈": {"valence": 0.0, "conduction": 2.86}, "amorphous Al₂O₃": {"valence": 0.3, "conduction": 5.74}}, "HISS": {"amorphous InGa₃Zn₂O₈": {"valence": 0.0, "conduction": 3.81}, "amorphous Al₂O₃": {"valence": 0.24, "conduction": 6.75}}, "TASK": {"amorphous InGa₃Zn₂O₈": {"valence": 0.0, "conduction": 2.71}, "amorphous Al₂O₃": {"valence": 0.19, "conduction": 6.31}}, "r²SCAN": {"amorphous InGa₃Zn₂O₈": {"valence": 0.0, "conduction": 1.71}, "amorphous Al₂O₃": {"valence": 0.24, "conduction": 4.62}}}, "lowest held charges as the Fermi level rises through the gap of amorphous InGa₃Zn₂O₈": {"HSE06": ["0", "−2"], "HISS": ["0", "−2"], "TASK": ["0", "−1", "−2"], "r²SCAN": ["0", "−2"]}, "charge_transition_levels": [{"charges": "0/−1", "eV": {"HSE06": 2.64, "HISS": 3.29, "TASK": 1.3, "r²SCAN": 1.48}, "against amorphous InGa₃Zn₂O₈": {"in the gap": ["HSE06", "HISS", "TASK", "r²SCAN"]}, "in_HSE06": {"both_charges_can_be_the_lowest": false, "mass_weighted_distortion_angstrom_root_u": 13.0, "note": "The two charges differ in their bonds, so the distortion and any relaxation energy include that rebonding, which may have a barrier.", "from the edges of amorphous InGa₃Zn₂O₈, eV": {"over_valence": 2.64, "under_conduction": 0.22}, "from the edges of amorphous Al₂O₃, eV": {"over_valence": 2.33, "under_conduction": 3.1}, "eV in a cell of twice the area": 2.64}}, {"charges": "0/−2", "eV": {"HSE06": 2.35, "HISS": 2.96, "TASK": 1.33, "r²SCAN": 1.39}, "against amorphous InGa₃Zn₂O₈": {"in the gap": ["HSE06", "HISS", "TASK", "r²SCAN"]}, "in_HSE06": {"both_charges_can_be_the_lowest": true, "mass_weighted_distortion_angstrom_root_u": 18.2, "note": "The two charges differ in their bonds, so the distortion and any relaxation energy include that rebonding, which may have a barrier.", "from the edges of amorphous InGa₃Zn₂O₈, eV": {"over_valence": 2.35, "under_conduction": 0.51}, "from the edges of amorphous Al₂O₃, eV": {"over_valence": 2.05, "under_conduction": 3.39}, "eV in a cell of twice the area": 2.29}}, {"charges": "−1/−2", "eV": {"HSE06": 2.07, "HISS": 2.62, "TASK": 1.37, "r²SCAN": 1.3}, "against amorphous InGa₃Zn₂O₈": {"in the gap": ["HSE06", "HISS", "TASK", "r²SCAN"]}, "in_HSE06": {"both_charges_can_be_the_lowest": false, "mass_weighted_distortion_angstrom_root_u": 10.9, "note": "The two charges differ in their bonds, so the distortion and any relaxation energy include that rebonding, which may have a barrier.", "from the edges of amorphous InGa₃Zn₂O₈, eV": {"over_valence": 2.07, "under_conduction": 0.79}, "from the edges of amorphous Al₂O₃, eV": {"over_valence": 1.76, "under_conduction": 3.67}, "eV in a cell of twice the area": 1.94}}], "U = E(q+1) + E(q−1) − 2E(q), in eV, by q": {"−1": {"HSE06": -0.57, "HISS": -0.67, "TASK": 0.07, "r²SCAN": -0.18}}, "charge_states": [{"charge": "0", "formation_energy_eV": {"HSE06": 0.79, "HISS": 0.62, "r²SCAN": 0.68}, "in_HSE06": {"net_spin_moment_mu_B": 0, "atoms": [{"atom": "O271", "bonds_angstrom": {"O229": 1.416, "Al171": 1.898, "Al172": 1.968, "Al188": 2.104}, "bond_angles_degrees": [94.4, 100.1, 102.2, 103.2, 124.5, 127.8], "iao_charge": -0.42}, {"atom": "Al146", "bonds_angstrom": {"O225": 1.796, "O133": 1.82, "O115": 1.834, "O113": 1.842}, "bond_angles_degrees": [80.9, 99.5, 100.3, 100.6, 105.6, 158.8], "iao_charge": 1.38, "iao_charge_in_the_clean_stack": 1.35}, {"atom": "O213", "bonds_angstrom": {"Al167": 1.783, "Al189": 1.884, "Al186": 1.929}, "bond_angles_degrees": [93.5, 113.8, 117.0], "iao_charge": -0.88, "iao_charge_in_the_clean_stack": -0.85}, {"atom": "Al171", "bonds_angstrom": {"O210": 1.833, "O134": 1.85, "O228": 1.88, "O271": 1.898, "O205": 1.929, "O82": 2.147}, "iao_charge": 1.27, "iao_charge_in_the_clean_stack": 1.26}, {"atom": "O229", "bonds_angstrom": {"O271": 1.416, "Ga25": 1.873}, "bond_angles_degrees": [126.6], "iao_charge": -0.42, "iao_charge_in_the_clean_stack": -0.83}, {"atom": "Al172", "bonds_angstrom": {"O61": 1.777, "O204": 1.806, "O240": 1.92, "O82": 1.929, "O221": 1.945, "O271": 1.968}, "iao_charge": 1.26, "iao_charge_in_the_clean_stack": 1.26}], "new_bonds_angstrom": {"Ga3–O103": 2.25, "Al171–O271": 1.9, "Al172–O271": 1.97, "Al188–O271": 2.1, "O229–O271": 1.42}, "broken_bonds_angstrom": {"Al146–O213": 2.56, "Al171–O229": 2.98, "Al172–O229": 2.67}, "largest_move_of_a_host_atom_angstrom": {"within 5 Å": 1.06, "beyond": 0.23}, "included_correction_for_periodic_images_eV": 0.0, "near_atoms_angstrom": {"O271": [0.0, 0.0, 0.0], "O229": [-0.23, -1.09, -0.88], "Al171": [-0.93, 1.65, 0.08], "Al172": [1.82, 0.58, -0.47], "Al188": [0.2, -0.18, 2.09], "O228": [-0.38, 1.53, 1.88], "O221": [1.92, 0.65, 1.47], "O82": [1.02, 2.33, -0.5], "O204": [1.44, 0.67, -2.23], "O61": [2.53, -1.04, -0.27], "O220": [-1.39, -1.19, 2.08], "O205": [-2.61, 0.86, 0.59], "O134": [-1.3, 1.82, -1.72], "Ga25": [-1.65, -1.26, -2.09], "O200": [1.16, -1.75, 2.21], "Al183": [-2.78, -0.83, 1.05], "Al149": [0.31, 1.99, -2.49], "O133": [0.83, -3.45, -0.31], "O210": [-1.77, 3.2, 0.57], "O240": [3.49, 1.46, -0.84], "Al186": [1.31, -3.39, 1.45], "O225": [-1.23, -3.11, -2.12], "Al146": [-0.88, -4.02, -0.61], "Al167": [-1.28, -2.71, 3.02], "O213": [-0.49, -3.87, 1.92], "O115": [-2.52, -4.74, -0.25], "O113": [-0.56, 5.25, -1.13], "Al189": [0.02, 5.47, 2.66]}}, "change of HSE06's formation energy in a cell of twice the area, eV": -0.02, "higher_forms_without_the_electronic_search": {"r²SCAN": [{"eV_higher": 0.33, "net_spin_moment_mu_B": 0, "new_bonds_angstrom": {"Al172–O271": 1.92, "Al188–O271": 2.03, "O229–O271": 1.45}, "broken_bonds_angstrom": {"Al172–O229": 2.73}}, {"eV_higher": 0.44, "net_spin_moment_mu_B": 0, "new_bonds_angstrom": {"O122–O271": 1.5, "Al146–O271": 1.96, "Al183–O271": 1.89}}, {"eV_higher": 0.57, "net_spin_moment_mu_B": 0, "new_bonds_angstrom": {"Ga3–O103": 2.27, "Al183–O271": 2.05, "Al188–O271": 1.92, "O229–O271": 1.47}}, {"eV_higher": 0.76, "net_spin_moment_mu_B": 0, "new_bonds_angstrom": {"O133–Al169": 2.28, "O133–O271": 1.47, "Al146–O271": 1.82, "Al186–O271": 1.88}, "broken_bonds_angstrom": {"O133–Al146": 2.36, "O133–Al186": 2.83, "Al146–O213": 3.08}}, {"eV_higher": 1.04, "net_spin_moment_mu_B": 2, "new_bonds_angstrom": {"O82–Al176": 2.1, "Al146–O271": 1.83, "Al183–O271": 1.86}, "broken_bonds_angstrom": {"O82–Al149": 2.64, "Al146–O213": 2.67}}, {"eV_higher": 1.2, "net_spin_moment_mu_B": 0, "new_bonds_angstrom": {"O133–Al169": 2.22, "O133–O271": 1.46, "Al157–O230": 2.23, "Al168–O271": 1.81, "Al186–O271": 1.89}, "broken_bonds_angstrom": {"O133–Al168": 2.76, "O133–Al186": 2.53, "Al146–O213": 3.18}}, {"eV_higher": 1.68, "net_spin_moment_mu_B": 0, "new_bonds_angstrom": {"Al165–O269": 2.16, "Al167–O200": 2.09, "Al184–O271": 2.03, "Al186–O271": 1.97, "Al188–O271": 1.82, "O200–O271": 1.47}, "broken_bonds_angstrom": {"Al162–O269": 2.66, "Al184–O200": 2.92, "Al188–O200": 2.54}}]}}, {"charge": "−1", "formation_energy_eV": {"HSE06": 3.43, "HISS": 3.91, "r²SCAN": 2.16}, "in_HSE06": {"net_spin_moment_mu_B": 1, "atoms": [{"atom": "O271", "bonds_angstrom": {"Al146": 1.827, "Al183": 1.871}, "bond_angles_degrees": [157.6], "iao_charge": -0.56}, {"atom": "Al146", "bonds_angstrom": {"O225": 1.821, "O271": 1.827, "O115": 1.896, "O133": 1.911, "O113": 1.943}, "iao_charge": 1.32, "iao_charge_in_the_clean_stack": 1.35}, {"atom": "O213", "bonds_angstrom": {"Al167": 1.771, "Al189": 1.833, "Al186": 1.886}, "bond_angles_degrees": [96.6, 116.8, 124.2], "iao_charge": -0.87, "iao_charge_in_the_clean_stack": -0.85}], "new_bonds_angstrom": {"Al146–O271": 1.83, "Al183–O271": 1.87}, "broken_bonds_angstrom": {"Al146–O213": 2.67}, "largest_move_of_a_host_atom_angstrom": {"within 5 Å": 0.48, "beyond": 0.19}, "hirshfeld_spins": {"O271": 0.66, "O122": 0.21}, "hyperfine_couplings_MHz": [{"atom": "O271", "isotope": "O-17", "isotropic": -49.7, "principal_values": [-284.3, 67.0, 68.3]}, {"atom": "O122", "isotope": "O-17", "isotropic": -59.8, "principal_values": [-139.2, -20.5, -19.8]}, {"atom": "O213", "isotope": "O-17", "isotropic": -33.5, "principal_values": [-57.3, -21.7, -21.6]}, {"atom": "Al183", "isotope": "Al-27", "isotropic": -23.4, "principal_values": [-25.1, -24.2, -20.9]}], "localised_orbitals": [{"eV": 3.82, "spin": "down", "filling": 0.0, "share_on_the_near_atoms": 0.63, "largest_shares": {"O271": 0.41, "O122": 0.13}}], "included_correction_for_periodic_images_eV": 0.1, "near_atoms_angstrom": {"O229": [-0.33, -0.11, -0.56], "Al172": [1.61, 0.49, -0.55], "Al171": [-1.02, 1.53, 0.0], "Al188": [0.16, -0.16, 2.27], "O221": [1.77, 0.57, 1.42], "O228": [-0.42, 1.5, 1.84], "O82": [0.94, 2.27, -0.5], "Ga25": [-1.47, -1.02, -1.89], "O61": [2.41, -1.07, -0.3], "O205": [-2.63, 0.77, 0.63], "O204": [1.5, 0.79, -2.34], "O220": [-1.42, -1.02, 2.38], "Al183": [-2.66, -0.99, 1.04], "O134": [-1.36, 2.0, -1.81], "O200": [1.13, -1.75, 2.27], "O271": [-1.87, -2.62, 0.57], "Al149": [0.27, 2.06, -2.52], "O133": [0.74, -3.36, -0.29], "O225": [-1.23, -2.94, -2.06], "Al186": [1.26, -3.4, 1.46], "Al146": [-1.09, -3.87, -0.5], "Al167": [-1.31, -2.67, 3.07], "O213": [-0.45, -3.87, 2.08], "O113": [-0.59, 5.34, -1.07], "O115": [-2.71, -4.86, -0.43], "Al189": [-0.01, 5.45, 2.66]}}, "change of HSE06's formation energy in a cell of twice the area, eV": -0.01, "higher_forms_without_the_electronic_search": {"r²SCAN": [{"eV_higher": 0.42, "net_spin_moment_mu_B": 1, "new_bonds_angstrom": {"Ga3–O103": 2.17, "Zn44–O264": 2.16, "Al146–O271": 1.98, "Al150–O236": 2.17, "Al157–O271": 1.82, "Al183–O271": 1.9}, "broken_bonds_angstrom": {"Zn44–O253": 3.0, "O98–Al157": 3.01, "Al146–O213": 2.61, "Al157–O260": 3.14}}, {"eV_higher": 0.79, "net_spin_moment_mu_B": 1, "new_bonds_angstrom": {"Ga3–O103": 2.3, "Ga8–O229": 2.21, "Al168–O229": 2.16, "Al171–O271": 1.82, "Al172–O271": 1.9, "Al188–O271": 1.95}, "broken_bonds_angstrom": {"Al146–O213": 2.72, "Al171–O229": 3.45, "Al172–O229": 2.61}}]}}, {"charge": "−2", "formation_energy_eV": {"HSE06": 5.5, "HISS": 6.53, "r²SCAN": 3.46}, "in_HSE06": {"net_spin_moment_mu_B": 0, "atoms": [{"atom": "O271", "bonds_angstrom": {"Al157": 1.773, "Al183": 1.902, "Al146": 1.968, "Al167": 2.164}, "bond_angles_degrees": [89.6, 94.4, 106.3, 116.1, 116.3, 135.5], "iao_charge": -0.87}, {"atom": "Zn44", "bonds_angstrom": {"O74": 1.956, "O193": 2.064, "O264": 2.131, "O83": 2.147}, "bond_angles_degrees": [80.5, 80.9, 106.5, 124.3, 126.0, 139.4], "iao_charge": 1.53, "iao_charge_in_the_clean_stack": 1.52}, {"atom": "O253", "bonds_angstrom": {"Ga18": 1.827, "Ga8": 1.871, "Zn53": 1.968}, "bond_angles_degrees": [98.6, 126.8, 132.8], "iao_charge": -0.91, "iao_charge_in_the_clean_stack": -0.94}, {"atom": "O98", "bonds_angstrom": {"Al174": 1.82, "Al192": 1.822, "Al154": 1.957, "Al182": 2.179}, "bond_angles_degrees": [88.9, 89.5, 93.0, 99.5, 107.6, 158.9], "iao_charge": -0.9, "iao_charge_in_the_clean_stack": -0.9}, {"atom": "Al157", "bonds_angstrom": {"O270": 1.712, "O115": 1.713, "O271": 1.773, "O262": 1.774}, "bond_angles_degrees": [89.0, 106.6, 107.1, 115.2, 117.5, 121.1], "iao_charge": 1.34, "iao_charge_in_the_clean_stack": 1.3}, {"atom": "Al146", "bonds_angstrom": {"O225": 1.832, "O133": 1.882, "O115": 1.912, "O113": 1.948, "O271": 1.968}, "iao_charge": 1.33, "iao_charge_in_the_clean_stack": 1.35}, {"atom": "O213", "bonds_angstrom": {"Al167": 1.775, "Al189": 1.785, "Al186": 1.858}, "bond_angles_degrees": [99.2, 118.5, 128.5], "iao_charge": -0.9, "iao_charge_in_the_clean_stack": -0.85}, {"atom": "O260", "bonds_angstrom": {"Ga14": 1.821, "Al192": 1.845, "Al180": 1.874}, "bond_angles_degrees": [96.6, 119.5, 126.5], "iao_charge": -0.86, "iao_charge_in_the_clean_stack": -0.83}], "new_bonds_angstrom": {"Ga3–O103": 2.19, "Zn44–O264": 2.13, "O98–Al182": 2.18, "Al146–O271": 1.97, "Al157–O271": 1.77, "Al167–O271": 2.16, "Al183–O271": 1.9}, "broken_bonds_angstrom": {"Zn44–O253": 3.08, "O98–Al157": 3.02, "Al146–O213": 2.62, "Al157–O260": 3.22}, "largest_move_of_a_host_atom_angstrom": {"within 5 Å": 1.25, "beyond": 0.64}, "included_correction_for_periodic_images_eV": 0.33, "near_atoms_angstrom": {"O229": [-0.36, -0.15, -0.51], "Al172": [1.63, 0.5, -0.55], "Al171": [-1.03, 1.51, 0.01], "Al188": [0.21, -0.16, 2.22], "O221": [1.8, 0.57, 1.41], "O228": [-0.38, 1.5, 1.84], "O82": [0.93, 2.26, -0.52], "Ga25": [-1.51, -0.97, -1.87], "O61": [2.43, -1.06, -0.3], "O220": [-1.35, -0.98, 2.3], "O204": [1.45, 0.74, -2.33], "O205": [-2.67, 0.78, 0.65], "O134": [-1.39, 1.92, -1.81], "Al183": [-2.68, -0.99, 1.02], "O200": [1.21, -1.77, 2.23], "Al149": [0.24, 2.04, -2.51], "O133": [0.77, -3.35, -0.25], "O271": [-2.1, -2.8, 0.89], "O225": [-1.24, -2.91, -1.96], "Ga8": [1.27, -0.6, -3.5], "Al186": [1.37, -3.45, 1.49], "Al146": [-1.04, -3.84, -0.4], "O83": [2.18, -2.05, -2.81], "Al167": [-1.31, -2.67, 2.9], "Al154": [-3.48, 2.34, 0.98], "O213": [-0.32, -3.92, 2.12], "Al182": [-2.24, 4.52, -0.5], "Al157": [-3.57, -3.78, 0.68], "O113": [-0.64, 5.34, -0.97], "O253": [2.43, -0.23, -4.91], "O115": [-2.71, -4.77, -0.42], "O98": [-3.97, 4.23, 0.79], "O262": [-5.06, -3.06, 0.05], "Zn44": [4.19, -2.34, -3.51], "Al189": [0.04, 5.43, 2.68], "O270": [-3.95, -4.44, 2.22], "O264": [-4.91, -2.94, -2.76], "Al192": [-5.0, 3.91, -0.68], "Al174": [-3.52, 4.82, 2.45], "Ga18": [3.18, 1.32, -5.53], "Zn53": [2.27, -1.93, -5.89], "O74": [3.22, -3.27, -4.93], "Al180": [3.84, 5.45, -1.5], "O193": [5.36, -0.92, -4.44], "Ga14": [-4.41, -4.75, -2.9], "O260": [-5.29, -5.44, -1.46]}}, "change of HSE06's formation energy in a cell of twice the area, eV": -0.13, "higher_forms_without_the_electronic_search": {"r²SCAN": [{"eV_higher": 0.3, "net_spin_moment_mu_B": 0, "new_bonds_angstrom": {"Al146–O271": 1.8, "Al167–O271": 1.94, "Al183–O271": 1.83}, "broken_bonds_angstrom": {"Al146–O213": 2.68}}, {"eV_higher": 0.7, "net_spin_moment_mu_B": 0, "new_bonds_angstrom": {"Ga3–O103": 2.2, "Ga8–O229": 1.9, "Ga25–O271": 2.16, "Ga39–O117": 1.96, "Zn60–O218": 2.0, "Al168–O229": 1.87, "Al171–O271": 1.81, "Al172–O271": 2.0, "Al188–O271": 2.17}, "broken_bonds_angstrom": {"Ga25–O117": 3.18, "Al146–O213": 2.56, "Al171–O229": 4.09, "Al172–O229": 2.81}}]}}], "to_add_to_HSE06's_formation_energies_eV": {"with O from amorphous Al₂O₃ that is in equilibrium with the element Al": 5.0}, "charges_tried_and_not_held": {"HSE06": {"+1": "the charge or a change of bonds went elsewhere in the stack"}, "r²SCAN": {"+2": "a hole lay in the stack's own filled states, wholly or in part", "+1": "a hole lay in the stack's own filled states, wholly or in part"}}, "agreement_of_the_functionals": {"formation_energies_of_one_sign": "3 of 3"}, "run_times": ["r²SCAN relaxation in our DFT code, 24 runs (270 to 271 atoms): 85 to 1,269 s each on 16 vCPUs (AMD EPYC, AMD EPYC 9755, Intel Xeon, Intel Xeon 6975P-C).", "search of the defect's forms with the learned potential PET-MAD, 2 runs (271 atoms): 448 to 545 s each on 16 vCPUs (AMD EPYC).", "r²SCAN single point with a search for lower states in our DFT code, 4 runs (270 to 271 atoms): 137 to 344 s each on 16 vCPUs (AMD EPYC, Intel Xeon, Intel Xeon 6975P-C).", "r²SCAN rough single points on the proposed forms in our DFT code, 4 runs (271 atoms): 114 to 183 s each on 16 vCPUs (AMD EPYC, Intel Xeon).", "relaxations with a learned potential, and not DFT, 6 runs (271 atoms): 9 to 19 s each on one shared H100.", "HSE06 relaxation in our DFT code, 2 runs (270 to 540 atoms): 25 to 29 s each on one H200.", "HSE06 single point with a search for lower states in our DFT code, 6 runs (270 to 271 atoms): 588 to 5,983 s each on 32 vCPUs (AMD EPYC, Intel Xeon).", "HSE06 relaxation in our DFT code, 3 runs (271 atoms): 635 to 1,296 s each on 16 vCPUs (Intel Xeon).", "HSE06 relaxation in our DFT code, 2 runs (271 atoms): 547 to 2,914 s each on 32 vCPUs (AMD EPYC).", "HISS single point with a search for lower states in our DFT code, 4 runs (270 to 271 atoms): 559 to 1,356 s each on 32 vCPUs (AMD EPYC, Intel Xeon).", "TASK single point with a search for lower states in our DFT code, 4 runs (270 to 271 atoms): 145 to 576 s each on 16 vCPUs (AMD EPYC, Intel Xeon).", "HSE06 relaxation in our DFT code, 3 runs (541 atoms): 48 to 114 s each on one H100."]}